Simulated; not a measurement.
{"formula": "MnGeBr4", "space_group": "C2/m", "property": "band gap", "method": {"name": "HSE06, without phonons or spin–orbit coupling", "program": "dft", "known_error": "We have no test on such magnets, and in our tests on 44 magnetic insulators of 3d metals HSE06 missed the measured gap by 0.7 eV on average."}, "notes": ["Whether the gap is direct is judged in the zone of the magnetic cell, which is twice as large as the crystal's primitive cell and folds its bands.", "Excitations within a partly filled d shell can absorb light far below this gap.", "The remaining notes are on the crystal's structure and ground state.", "r²SCAN+U+rVV10 can choose the wrong magnetic order, or give one to a crystal that really has none."], "structure": {"cell": {"a": 12.746, "b": 3.916, "c": 6.866, "beta": 100.37}, "sites": [["Mn", "2a", 0, 0, 0], ["Ge", "2d", 0, 0.5, 0.5], ["Br", "4i", 0.1256, 0, 0.3621], ["Br", "4i", 0.3783, 0, 0.117]], "relaxed_in": "r²SCAN+U+rVV10 (U = 1.7 eV on Mn)", "starting_structure": "a calculated one from the Alexandria database"}, "values": {"band_gap_eV": 3.45, "gap_type": "indirect", "least_direct_gap_eV": 3.54, "sizes_of_the_largest_moments_within_atomic_spheres_μB": {"Mn": 4.57}}, "ground_state": {"method": "r²SCAN+U+rVV10", "program": "dft", "energy_above_hull_meV_per_atom": 10, "band_gap_eV": 2.93, "magnetic_order": "antiferromagnetic"}, "run_times": {"this_property": ["HSE06 single point with band energies (12 atoms, 24 k-points, bands at 7 k-points, spin-polarised): 37 s on 16 vCPUs (AMD EPYC)."]}}